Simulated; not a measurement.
{"formula": "Sm2Mn12P7", "space_group": "P-6", "property": "surface energy and work function", "of": {"face": "(1 0 -1 0)", "terminations": ["Mn, with P at 0.11 Å and Sm at 0.48 Å beneath it as cut", "MnP, with Mn at 0.23 Å beneath it as cut"]}, "method": {"name": "r²SCAN on a slab", "program": "our DFT code", "known_error": "In our r²SCAN tests on four faces of Fe and Ni, work functions were 0.25 to 1.0 eV too low, and Fe's mean surface energy matched measurement; other magnets' are untested."}, "notes": ["The slab was started in the crystal's magnetic order, and no other was tried at the face.", "The surface stress is rough: in our test on one face of a metal, it went from 0.8 to 1.9 N/m with the mesh and the thickness.", "The moments are sizes, for each element's outermost atoms, however deep those lie. Each is within a sphere whose radius is about 0.4 of its atom's shortest bond, so a change in that bond at the face changes the value by that alone.", "The cut breaks 19.4 Mn–Mn (2.80 to 2.94 Å), 16.6 Mn–P (2.31 to 2.59 Å), 8.3 Sm–Mn (3.17 to 3.28 Å) and 5.5 Sm–P (2.93 Å) bonds per nm², for the two new faces together.", "The slab's two sides differ, so its energy and stress are their means, and any pair of numbers is in the order of the terminations.", "The slab is bare and stoichiometric. A learned potential (PET-OMat) chose its cut and starting positions, from which r²SCAN relaxed it, with its middle held. A reconstruction may have been missed, and no other thickness was tried.", "The remaining notes are on the crystal's structure and ground state.", "Sm is calculated as trivalent, with its 4f electrons held in the core, so their moment and levels are left out. Its PAW file is pslibrary's, regenerated with an added f projector that was set by agreement with VASP.", "r²SCAN can give a metal moments that are too large, or that the real one lacks, and can choose the wrong order.", "r²SCAN's large moments on Mn made several metals' volumes over 5% too large in our tests."], "caution": "The crystal's structure or ground state is in some doubt; see the notes after the results.", "structure": {"cell": {"a": 9.708, "c": 3.717}, "sites": [["Sm", "1a", 0, 0, 0], ["Sm", "1d", "1/3", "2/3", 0.5], ["Mn", "3j", 0.0978, 0.3821, 0], ["Mn", "3j", 0.3929, 0.217, 0], ["Mn", "3k", 0.05, 0.7635, 0.5], ["Mn", "3k", 0.5377, 0.106, 0.5], ["P", "1e", "2/3", "1/3", 0], ["P", "3j", 0.0805, 0.6213, 0], ["P", "3k", 0.2518, 0.0447, 0.5]], "relaxed_in": "r²SCAN", "starting_structure": "a calculated one from the Materials Project", "slab": {"atoms": 42, "thickness_A": 16.8, "surface_cell": {"a": 3.72, "b": 9.73, "gamma": 90.0}}}, "values": {"mean_surface_energy_J_per_m2": 1.49, "work_function_eV": [3.38, 3.74], "mean_tensile_surface_stress_averaged_over_directions_N_per_m": 0.0, "outer_atoms_move_out_from_slab_middle_A": [{"Mn": -0.01}, {"P": 0.01, "Mn": -0.22}], "moment_within_spheres_of_topmost_atoms_μB": [{"Mn": 3.68}, {"Mn": 4.02}], "their_moment_within_spheres_in_the_crystal_μB": [{"Mn": 2.87}, {"Mn": 3.78}]}, "ground_state": {"method": "r²SCAN", "program": "our DFT code", "energy_above_hull_meV_per_atom": 0, "magnetic_order_without_4f_moments": "antiferromagnetic"}, "notes_on_the_results": {"notes": ["The remaining notes are on the crystal's structure and ground state.", "A non-collinear magnetic order, of which none was calculated, is likely to be lower.", "In its magnetic order, a distortion strains the crystal by up to 0.2% and shifts atoms by up to 0.04 Å, which is averaged out in the structure that is given."]}, "run_times": {"this_property": ["The learned potential PET-OMat, first guess at the structure, which DFT may not use (42 atoms): 11 s on 4 vCPUs (Intel Xeon).", "The learned potential PET-OMat, screening and relaxations of candidate slabs, 3 runs (at most 96 atoms): from 54 s (1 face) to 4.0 min (4 faces) on 16 vCPUs (AMD EPYC), summing to 6.0 min.", "Our DFT code, r²SCAN relaxation in a fixed cell, 4 runs (spin-polarised, cell with vacuum): from 4.7 min (42 atoms, 40 k-points, 6 steps) to 26 min (84 atoms, 30 k-points, 5 steps) on 16 vCPUs, summing to 63 min.", "Our DFT code, r²SCAN relaxation in a fixed cell (84 atoms, 20 k-points, spin-polarised, cell with vacuum, 6 steps): 16 min on 32 vCPUs (Intel Xeon).", "Our DFT code, r²SCAN single point, 7 runs (spin-polarised): from 6.0 min (42 atoms, 90 k-points, cell with vacuum) to 27 min (84 atoms, 60 k-points, cell with vacuum) on 16 vCPUs (Intel Xeon), summing to 90 min.", "Our DFT code, r²SCAN single point (84 atoms, 60 k-points, spin-polarised, cell with vacuum): 16 min on 32 vCPUs (Intel Xeon).", "Together these used 59 vCPU-hours.", "These runs were for 5 cuts of its faces together."]}}